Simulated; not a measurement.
{"material": "amorphous Ge₂₁S₇₉", "nominal_atomic_percent": {"Ge": 21.0, "S": 79.0}, "how_its_cells_were_made": "A learned potential (a NEP) cooled 6 melts of about 100 atoms (starting temperature 1200 K) at 0.7 K/ps, under 0.3 GPa, and another, PET-MAD, annealed them. VASP, in r²SCAN+rVV10 without spin, then relaxed each glass's atoms and volume at 0 K. The melts were cooled under a load, which was chosen to bring six trial glasses near their measured densities. So fast a quench leaves more disorder than a real glass has, and the composition may really crystallise or unmix.", "cell": "Number 2 of 6. One cell's values scatter about the glass's.", "atoms_in_the_cell": {"Ge": 21, "S": 79}, "structure": {"method": "A learned potential's quench, last relaxed in r²SCAN+rVV10 by our DFT code.", "cubic_cell_side_angstrom": 14.044, "positions_angstrom": {"Ge": [[7.51, 11.89, 4.72], [13.8, 3.24, 10.73], [8.73, 2.3, 8.16], [12.32, 6.15, 9.73], [1.17, 0.02, 11.45], [9.8, 5.46, 7.53], [9.95, 12.9, 0.28], [12.64, 0.54, 4.98], [11.65, 2.83, 6.43], [8.27, 1.91, 0.71], [6.12, 0.38, 6.47], [13.51, 10.14, 13.3], [11.27, 7.84, 12.55], [2.69, 5.39, 6.82], [4.68, 7.51, 13.04], [6.43, 12.91, 13.86], [10.78, 11.52, 5.54], [0.34, 2.3, 13.75], [1.55, 11.24, 10.73], [0.33, 8.14, 7.31], [3.95, 2.1, 8.1]], "S": [[6.1, 13.6, 4.41], [2.32, 5.86, 3.65], [1.38, 4.72, 5.11], [8.18, 0.33, 7.29], [13.47, 8.42, 0.74], [0.75, 10.37, 7.42], [8.58, 9.16, 13.18], [12.46, 8.0, 8.51], [2.17, 10.99, 1.93], [5.35, 2.45, 6.41], [12.81, 6.4, 11.87], [8.13, 4.09, 6.99], [13.73, 2.0, 6.27], [13.76, 4.62, 9.0], [6.28, 8.64, 10.44], [13.74, 12.45, 10.86], [9.16, 7.61, 11.88], [11.78, 2.78, 11.61], [2.71, 6.69, 13.77], [10.93, 2.02, 8.37], [3.54, 4.93, 0.5], [7.06, 7.33, 7.46], [8.08, 11.85, 0.9], [1.07, 1.51, 2.87], [6.87, 0.97, 13.29], [6.19, 3.28, 10.23], [6.08, 5.76, 12.88], [10.77, 1.73, 4.69], [7.71, 10.83, 6.71], [4.62, 13.0, 1.12], [7.36, 4.71, 2.16], [5.55, 9.2, 4.67], [7.46, 2.7, 2.68], [2.72, 9.3, 2.99], [10.05, 0.78, 1.39], [3.03, 12.87, 11.09], [9.1, 7.57, 7.18], [5.64, 8.92, 0.47], [13.26, 12.13, 0.3], [11.34, 9.65, 4.4], [0.94, 3.99, 12.47], [0.18, 3.03, 1.83], [0.82, 1.52, 9.84], [7.57, 8.25, 0.66], [4.61, 4.29, 12.94], [2.14, 7.13, 8.13], [11.83, 9.9, 11.89], [11.54, 11.67, 1.33], [11.48, 7.85, 0.74], [2.98, 0.16, 7.5], [6.66, 6.85, 9.39], [2.82, 3.96, 8.52], [4.23, 5.21, 3.89], [13.78, 14.02, 3.11], [9.23, 11.89, 11.05], [2.29, 10.4, 8.77], [8.84, 3.76, 13.6], [13.92, 7.72, 5.14], [3.36, 11.49, 0.36], [9.51, 12.57, 4.06], [3.66, 9.96, 4.71], [1.71, 0.57, 13.56], [10.23, 13.32, 12.13], [9.57, 11.36, 7.42], [4.75, 13.16, 7.76], [4.62, 5.97, 5.78], [9.17, 4.93, 1.24], [6.74, 10.27, 3.37], [10.25, 5.35, 9.73], [7.36, 12.65, 10.65], [13.4, 9.58, 4.46], [4.32, 8.5, 11.02], [4.87, 1.7, 10.12], [12.55, 12.69, 6.19], [1.44, 9.69, 12.35], [11.56, 5.05, 6.22], [12.58, 1.32, 12.81], [6.05, 11.76, 11.96], [8.08, 2.49, 10.31]]}}, "density": {"method": "The volume that VASP's r²SCAN+rVV10 gave after the learned potential's quench.", "known_error": "It was about 4% under the measured density in 32 chalcogenide glasses and films.", "g_per_cm3": 2.43}, "thermal_conductivity": {"method": "Calculated by the harmonic theory of Allen and Feldman, in r²SCAN+rVV10 without spin, by our plane-wave PAW DFT code. That relaxed the cell's atoms again at its volume, to 0.003 eV/Å, and found its force constants by perturbation theory, at 300 eV and Γ. They were interpolated to 4×4×4 wavevectors, with the long-ranged forces of the Born charges. A mode's diffusivity sums its couplings to the others by the heat flux, and we gave that sum's delta function a Gaussian's standard deviation of 0.63 meV, which is four spacings of the lower half of the modes. The modes have Bose–Einstein statistics, and the structure is frozen at every temperature. Anharmonicity, the long free paths of sound waves, any electrons' heat and a film's interfaces are left out.", "known_error": "It usually reads low, and it failed its check on changes. For about 35 chalcogenide glasses and films at room temperature, it gave a median of about 0.75 of the measured value, and 0.6 to 1.15 for eight in ten. Most bulk selenides read about 0.7, as did Ge₂Sb₂Te₅, the best-measured film, while one laboratory's films and two Te-rich glasses mostly read high. It followed the changes among bulk Ge–Ga–Se glasses, but among like tellurides it did worse than assuming none. Other temperatures are unchecked, and many such glasses soften or crystallise below 600 K.", "at_300_k_w_per_m_k": 0.152, "along_x_y_and_z_at_300_k_w_per_m_k": [0.157, 0.175, 0.125], "by_temperature_w_per_m_k": {"100 K": 0.125, "150 K": 0.138, "200 K": 0.145, "250 K": 0.15, "300 K": 0.152, "400 K": 0.155, "500 K": 0.156, "600 K": 0.157}}, "dielectric_response": {"method": "Perturbation theory in r²SCAN+rVV10 by our DFT code, on one shifted k-point, with the ions' part from the harmonic modes at Γ. One soft mode can dominate that part in a cell.", "known_error": "These weren't checked against measurements, and defect levels in a quenched cell's gap can inflate them. In 99 chalcogenide cells the electronic constant was a median 6% above that of a method in VASP, and the static one 9%.", "electronic_dielectric_constant": 4.4, "static_dielectric_constant": 5.41, "mean_born_charges_e": {"Ge": 2.41, "S": -0.64}}, "run_times": ["r²SCAN+rVV10 relaxation, perturbation theory with a field and Allen–Feldman sums in our DFT code (100 atoms): 604 s on 16 vCPUs (AMD EPYC)."]}